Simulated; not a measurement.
{"formula": "Y2NiTe", "space_group": "R3m", "property": "electric field gradients and quadrupole couplings", "method": {"name": "r²SCAN+rVV10", "program": "our DFT code", "known_error": "In our tests on 74 crystals, 83 quadrupole couplings of various elements lay typically 10% from the measured ones, and within 25% four times in five, though small ones can be far off."}, "notes": ["The gradients are for atoms at rest. Vzz is the tensor's principal value of largest size. A coupling is the size of eQVzz/h, for the isotope's tabulated quadrupole moment Q (Stone, IAEA, INDC(NDS)-0833, 2021). A site's number counts its element's sites in the structure's order.", "Spin–orbit coupling is left out, which can move the gradients at and beside Te. In our tests it moved some heavy elements' by next to nothing, and Bi's in Bi₂Se₃ by over half.", "The gradient at Ni is less sure than the known error says. In our repeats of gradients over 0.3 × 10²¹ V/m² that passed our other checks, our DFT code's and VASP's sizes differed by over a quarter at 17 of 48 sites of Ni and 12 of 44 of Ir, against 4% of all others."], "caution": "Some of these results are doubtful; see the notes after them.", "values": {"sites": {"Y1": {"Vzz_1e21_V_per_m2": -4.03, "asymmetry": 0.0}, "Y2": {"Vzz_1e21_V_per_m2": -3.89, "asymmetry": 0.0}, "Ni": {"Vzz_1e21_V_per_m2": 0.61, "asymmetry": 0.0, "Vzz_axis": "along c", "isotope": "61Ni", "quadrupole_coupling_size_MHz": 2.37, "highest_NQR_line_MHz": 1.19}, "Te": {"Vzz_1e21_V_per_m2": 13.4, "asymmetry": 0.0}}}, "structure": {"cell": {"a": 4.089, "c": 21.166}, "sites": [["Y", "3a", 0, 0, 0], ["Y", "3a", 0, 0, 0.1977], ["Ni", "3a", 0, 0, 0.5966], ["Te", "3a", 0, 0, 0.4327]], "relaxed_in": "r²SCAN+rVV10", "starting_structure": "a calculated one from the Alexandria database"}, "ground_state": {"method": "r²SCAN+rVV10", "program": "our DFT code", "energy_above_hull_meV_per_atom": 110, "magnetic_order": "none"}, "notes_on_the_results": {"notes": ["By Löwdin's projections, Ni's d orbitals hold 8.93 electrons, and dxy + dx²−y² − (dxz + dyz)/2 − dz² is −0.07, with z along the axis of Vzz. These counts move charge from anions to cations, so they compare only between sites with like neighbours, and to about 0.03 electron. A positive imbalance makes Vzz more positive, but uneven p orbitals, which aren't counted, often outweigh it.", "At Y1, Y2 and Te, a coarser mesh of k-points may change the gradient by up to a quarter, or by 0.04 × 10²¹ V/m² where it is small."]}, "run_times": {"this_property": ["Our DFT code, r²SCAN+rVV10 single point with electric field gradients, 2 runs (4 atoms): 23 s (4,000 k-points) and 73 s (10,976 k-points) on 16 vCPUs (Intel Xeon).", "Our DFT code, r²SCAN+rVV10 single point (4 atoms, 2,048 k-points): 64 s on 4 vCPUs (Intel Xeon).", "Together these used 30 vCPU-minutes."]}}